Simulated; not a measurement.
{"formula": "C12H10CdN2O4", "space_group": "I4_122", "property": "relaxed structure and formation energy", "method": {"name": "r²SCAN+rVV10", "program": "dft", "known_error": "On molecular and organic crystals with hydrogen in our tests, none with a Hubbard U, it put 14 formation energies 0.1 eV per atom below their measured enthalpies, and made volumes 5% too small, on average. Its competing phases and elements may have used one too. Put on one zero, their energies agreed within 0.13 meV per atom in nine of ten, but about one magnetic run in fifty ended in another state."}, "notes": ["The hull is built from a list of measured and predicted phases of these elements, in the same method. Most of those were relaxed by a learned potential and then loosely by DFT, which in a few left the potential's cell as it was.", "The formation energy leaves out zero-point energy, which matters with so much hydrogen.", "An organic compound can lie far above the hull and still keep, since its bonds change only over high barriers.", "The groups are judged by their atoms' distances, and leave out bonds to metals.", "A label such as H1 counts that element's sites, in the structure's order.", "The formation energy is relative to N₂ molecules, H₂ molecules, hcp Cd, graphite and O₂ molecules.", "Our list of phases has no other structure of this formula, so none was compared.", "The gap in r²SCAN+rVV10 is typically 20 to 30% too narrow, by our tests."], "values": {"formation_energy_eV_per_atom": -0.313, "energy_above_hull_meV_per_atom": 193, "cohesive_energy_eV_per_atom": 5.08, "band_gap_eV": 2.83, "gap_is_direct": false, "least_direct_gap_eV": 2.91, "density_g_per_cm3": 2.01, "volume_Å3_per_atom": 10.22, "magnetic_order": "none", "covalent_groups_of_non_metals_per_formula_unit": {"C10H8N2": 1, "CHO2": 2}, "dimensions_of_bonding": 3, "is_polar": false, "nearest_neighbours_Å": {"H–C": 1.08, "C–O": 1.26, "N–C": 1.34, "C–C": 1.38, "N–Cd": 2.32}, "neighbours": {"N": "2 C at 1.34 Å (119° apart) and 1 Cd at 2.32 Å", "H1, H2 and H3": "1 C at 1.08 to 1.11 Å", "Cd": "2 N at 2.32 Å and 4 O at 2.33 Å [CdN₂O₄ octahedron, angles 81 to 99°]", "C1": "3 C (2 at 1.40 and 1 at 1.47 Å)", "C2": "1 H at 1.11 Å and 2 O at 1.26 Å (O–C–O 125°)", "C3": "1 H at 1.09 Å and 2 C at 1.38 and 1.40 Å (C–C–C 119°)", "C4": "1 H at 1.08 Å, 1 N at 1.34 Å and 1 C at 1.38 Å (N–C–C 123°)", "O": "1 C at 1.26 Å and 1 Cd at 2.33 Å (C–O–Cd 116°)"}, "lowest_mixture_of_other_formulas": [{"formula": "C", "share_of_atoms": 0.397}, {"formula": "NH3·H2O", "space_group": "Pbca", "share_of_atoms": 0.241, "formation_energy_eV_per_atom": -0.675}, {"formula": "NH4CH2O2N", "space_group": "Ibam", "share_of_atoms": 0.19, "formation_energy_eV_per_atom": -0.731, "structure_is_from": "the Materials Project"}, {"formula": "Cd(OH)2", "space_group": "Cm", "share_of_atoms": 0.172, "formation_energy_eV_per_atom": -1.19, "structure_is_from": "the Materials Project"}], "energy_above_that_mixture_meV_per_atom": 193}, "structure": {"cell": {"a": 8.242, "c": 17.449}, "sites": [["N", "8d", 0.199, 0.199, 0], ["H", "8f", 0.0429, 0.25, 0.125], ["H", "16g", 0.0438, 0.133, 0.2964], ["H", "16g", 0.0927, 0.7521, 0.7049], ["Cd", "4a", 0, 0, 0], ["C", "8d", 0.437, 0.437, 0], ["C", "8f", 0.9086, 0.25, 0.125], ["C", "16g", 0.0277, 0.2203, 0.5246], ["C", "16g", 0.1511, 0.166, 0.725], ["O", "16g", 0.1415, 0.6612, 0.3367]], "relaxed_in": "r²SCAN+rVV10", "before_relaxation": {"source": "a measured one from the Crystallography Open Database", "space_group": "I4_122", "cell": {"a": 8.227, "c": 18.103}, "sites": [["N", "8d", 0.1982, 0.1982, 0], ["H", "8f", 0.0282, 0.25, 0.125], ["H", "16g", 0.065, 0.132, 0.2938], ["H", "16g", 0.0731, 0.7454, 0.7083], ["Cd", "4a", 0, 0, 0], ["C", "8d", 0.4359, 0.4359, 0], ["C", "8f", 0.9115, 0.25, 0.125], ["C", "16g", 0.0304, 0.2183, 0.5251], ["C", "16g", 0.1539, 0.168, 0.7248], ["O", "16g", 0.1479, 0.6521, 0.335]]}}, "measured": ["Measured at an unlisted temperature: a = 8.227 Å and c = 18.103 Å (Zhao et al., Acta Crystallographica E, 2009; COD 2221414). The relaxed volume is 3.3% smaller. In the measured cell, the relaxed fractional coordinates put every atom but H within 0.10 Å of its measured place, and every H within 0.19 Å. A measured place of H is often rough, above all where it was found with X-rays, which hardly see H and put it too near the atom that it is bonded to."], "notes_on_the_results": {"notes": ["DFT reaches this structure both by itself and after a learned potential has taken the relaxation's first steps. No distortion of lower symmetry was looked for, except any that an order of spins or orbitals brings, so the crystal may be unstable against one.", "No moments survive from a start with parallel spins.", "The band gap is indirect, from the zone-boundary point k = (0, 0, 1) to Γ. The least direct gap lies at a point near k = (0, 0, 0.67). Here k is in the reciprocal axes of the conventional cell."]}, "run_times": {"relaxation_and_ground_state": ["The learned potential PET-MAD, first guess at the structure, which DFT may not use (58 atoms): 17 s on 4 vCPUs (Intel Xeon).", "r²SCAN+rVV10 single point, 3 runs (58 atoms): from 17 s to 23 s (both of those: 16 k-points, spin-polarised) on 16 vCPUs (AMD EPYC), summing to 57 s.", "r²SCAN+rVV10 relaxation, 2 runs (58 atoms, 16 k-points, 8 steps): 25 to 30 s each on 16 vCPUs (AMD EPYC).", "r²SCAN+rVV10 single point with band energies, 3 runs (58 atoms, 16 k-points): from 14 s (bands at 13 k-points) to 22 s (bands at 37 k-points) on 16 vCPUs (AMD EPYC), summing to 55 s.", "Together these used 46 vCPU-minutes."]}}